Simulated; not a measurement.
{"formula": "W4Mo3", "space_group": "I4/mmm", "property": "orbital make-up of the electronic states", "method": {"name": "r²SCAN, with Löwdin's projections of the states", "program": "our DFT code", "known_error": "In our tests on 61 crystals, our DFT code and VASP agreed within 0.05 eV on a centre and 1 point on a share nine times in ten, but another choice of orbitals often changes a share by 10 to 60% of itself, and typically moves a centre by 0.1 eV, or by 0.3 for an early metal's d and 0.7 for a metal's p."}, "notes": ["Our DFT code projects the states on free atoms' orbitals, made orthogonal by Löwdin's method, and our own script averages over energy, so counts and shares are approximate.", "A shell's centre is the mean energy of the middle 80% of its filled states, over all its element's atoms, and its marks are the means around their 10% and 90% points. Its count includes its share of the bonds, so a formally empty shell has one too.", "Energies are from the Fermi level, and states are counted down to −17 eV. A shell may have gaps between its marks, so its centre is a mean and needn't be a level. Weight in a distant band can pull a mark far out, and the centre too.", "Densities of states are of both spins, and are converged to about 5%, except beside narrow peaks and in dips. Those at the Fermi level are averaged over about 0.1 eV, so beside a steep edge they take in its tail.", "The rest of the states lies in shells that aren't named, such as most elements' outer s, or in no orbital, as between the atoms. Most metals' empty p shells aren't projected on, so their neighbours' counts and shares take in part of that weight.", "These states are calculated without spin–orbit coupling, which would split W 5d."], "values": {"filled_shells": {"W 5d": {"electrons_per_atom": 4.9, "centre_eV": -3.19, "lower_mark_eV": -5.3, "upper_mark_eV": -1.3}, "Mo 4d": {"electrons_per_atom": 5.2, "centre_eV": -3.07, "lower_mark_eV": -5.1, "upper_mark_eV": -1.3}}, "states_at_the_fermi_level_per_eV_per_atom": 0.48, "mean_states_per_eV_per_atom_in_ranges_from_the_fermi_level": {"−1.5 to 0 eV": 0.48, "−0.3 to 0 eV": 0.41, "0 to 0.3 eV": 0.54, "0 to 1.5 eV": 0.77}, "shares_at_the_fermi_level_percent": {"W 5d": 47, "Mo 4d": 41, "the rest": 12}, "states_at_the_fermi_level_per_eV_per_atom_of_its_element": {"W 5d": 0.4, "Mo 4d": 0.46}}, "structure": {"cell": {"a": 3.161, "c": 22.149}, "sites": [["W", "4e", 0, 0, 0.1431], ["W", "4e", 0, 0, 0.4286], ["Mo", "2a", 0, 0, 0], ["Mo", "4e", 0, 0, 0.2856]], "relaxed_in": "r²SCAN", "starting_structure": "a calculated one from the Alexandria database"}, "ground_state": {"method": "r²SCAN", "program": "our DFT code", "energy_above_hull_meV_per_atom": 6, "magnetic_order": "none"}, "notes_on_the_results": {"notes": ["Within 1.5 eV of the Fermi level the density of states, per eV and atom and averaged over about 0.1 eV, is highest (1.07) at the upper end of that range. Within 1.5 eV of the Fermi level it is lowest (0.35) at −0.35 eV."]}, "run_times": {"this_property": ["Our DFT code, r²SCAN single point with density of states (7 atoms, 11×11×11 k-mesh, 21×21×21 k-mesh for the density of states): 26 s on 16 vCPUs (AMD EPYC)."]}}